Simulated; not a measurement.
{"formula": "CuGa", "space_group": "P6/mmm", "property": "Bader charges", "method": {"name": "r²SCAN, with Bader's analysis of the density", "program": "our DFT code", "known_error": "In our tests on over 100 crystals, our DFT code's and VASP's mean charges of an element differed by 0.01 e in the median, and by about 0.3 e at most, in perchlorates, where our DFT code's match a calculation with all the electrons."}, "notes": ["Sites are numbered by element in the order of the structure's list, and are given only where an element's atoms differ by 0.05 e or more.", "A Bader charge is not an oxidation state: in a salt it's usually smaller, and in an alloy it also counts how the atoms share the space.", "Our own script averages the atoms' charges, and gives any maximum of the density on a bond between two like atoms of a non-metal or metalloid to those atoms.", "Electrons between the atoms, as in an electride, count as an atom's unless the density has a maximum there."], "structure": {"cell": {"a": 5.004, "c": 4.163}, "sites": [["Cu", "3f", 0.5, 0, 0], ["Ga", "1a", 0, 0, 0], ["Ga", "2d", "1/3", "2/3", 0.5]], "relaxed_in": "r²SCAN", "starting_structure": "a calculated one from the Open Quantum Materials Database"}, "values": {"mean_charges_e": {"Cu": -0.23, "Ga": 0.23}, "charges_of_unlike_sites_e": {"Ga1": 0.31, "Ga2": 0.18}, "mean_basin_volumes_Å3": {"Cu": 13.0, "Ga": 17.1}}, "ground_state": {"method": "r²SCAN", "program": "our DFT code", "energy_above_hull_meV_per_atom": 25, "magnetic_order": "none"}, "notes_on_the_results": {"notes": ["The remaining notes are on the crystal's structure and ground state.", "The crystal lies 25 meV per atom above another structure of this formula, one from our own calculations in space group C2/m."]}, "run_times": {"this_property": ["Our DFT code, r²SCAN single point with Bader charges (6 atoms, 1,200 k-points): 14 s on 4 vCPUs (AMD EPYC)."]}}